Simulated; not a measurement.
{"material": "amorphous Hf₆₁Ta₃₃Nb₆ oxide", "family": "amorphous high-κ oxides", "design": {"base": "Hf", "second": "Nb", "second_percent": 6, "third": "Ta", "third_percent": 33, "fourth": null, "fourth_percent": 0, "nitrogen": 0}, "nominal_atomic_percent": {"Hf": 19.09, "Nb": 1.88, "O": 68.7, "Ta": 10.33}, "method": "The learned potential PET-MAD-S 1.6 cooled 6 melts of about 99 atoms (starting temperature 4300 to 4500 K) at 94 to 99 K/ps, with its pressure corrected to DFT's, to 45% of their starting temperature, and then to 300 K in a few ps. r²SCAN+rVV10 then relaxed each glass's atoms and volume at 0 K. Springs kept the hot anions from pairing. So fast a quench leaves more disorder than a real glass has, and the composition may really crystallise or unmix. VASP then calculated the cells in r²SCAN+rVV10 at one k-point, without spin. A cell counts as relaxed if no force is over 0.15 eV/Å. A learned potential proposes how the ions follow a strain or a field, and directions in which it slides are pinned. That can leave one cell's modulus a fifth too high. The moduli are Voigt's averages, an upper bound. Neighbours are counted within 1.32 times the cation's usual distance to its three nearest anions, and their means are over the cations. The mean bond length averages each kind of bond's median. The formation energy is from the elements' crystals and molecules, whose runs had their own cutoff and k-meshes, with no correction. The electrons' responses are plain r²SCAN's. The spectrum is of independent electrons on a finer mesh, with the empty bands raised by HSE06's shift. Tauc's line is fitted where α is 30,000 to 200,000 per cm, and no gap is given where it ends well below the cells' lowest transitions. The index is at 633 nm, from ε∞ in a finite field, with that spectrum's dispersion.", "check_against_measurements": {"summary": "Against measurements on dense films and bulk glasses of oxides and oxynitrides, this method's mean error, and its root-mean-square error in a change, were: density 1% low and 5% (45 cases); Young's modulus 18% low and 21% (29 cases); index 1% high and 3% (34 cases); dielectric constant κ 3% low and 37% (76 cases); Tauc gap 13% low and 23% (31 cases, and 1 with no value). Over amorphous materials of all sorts, they were 1% high and 2% for 50 bond lengths, and 1% high and 13% for 53 coordination numbers. No formation energy or thermal conductivity was compared.", "properties": {"density": {"bar": "met", "least_change_taken_as_resolved": "12%"}, "Young's modulus": {"bar": "missed, with an error in a change of 21% (23% among films), against a bar of 11% and 64% for predicting no change", "least_change_taken_as_resolved": "26%"}, "refractive index": {"bar": "missed, with an error in a change of 4.1% among films, against a bar of 3.5% and 19% for predicting no change", "least_change_taken_as_resolved": "7%"}, "dielectric constant κ": {"bar": "missed, with an error in a change of 37% (45% among films), against a bar of 15% and 90% for predicting no change", "least_change_taken_as_resolved": "57%"}, "Tauc gap": {"bar": "missed, with an error in a change of 23%, against a bar of 9% and 39% for predicting no change", "least_change_taken_as_resolved": "26%"}, "mean bond length": {"bar": "missed, with an error in a change of 2.7% among films, against a bar of 2% and 22% for predicting no change", "least_change_taken_as_resolved": "4%"}, "mean coordination number": {"bar": "missed, with an error in a change of 13% (15% among films), against a bar of 10% and 69% for predicting no change", "least_change_taken_as_resolved": "17%"}}}, "density_g_per_cm3": {"mean": 8.581, "standard_error": 0.133, "cells": 6}, "youngs_modulus_gpa": {"mean": 128.872, "standard_error": 7.918, "cells": 6}, "refractive_index": {"mean": 2.101, "standard_error": 0.022, "cells": 4}, "static_dielectric_constant": {"mean": 17.887, "standard_error": 1.011, "cells": 4}, "tauc_gap_ev": {"mean": 4.624, "standard_error": 0.106, "cells": 4}, "mean_coordination": {"mean": 6.237, "standard_error": 0.062, "cells": 6}, "mean_bond_length_angstrom": {"mean": 2.061, "standard_error": 0.003, "cells": 6}, "formation_energy_ev_per_atom": {"mean": -3.417, "standard_error": 0.007, "cells": 6}, "reuss_lower_bound_on_youngs_modulus_gpa": 117.884, "neighbours": {"Hf": {"O": {"number": 6.482, "median_distance_angstrom": 2.107}}, "Nb": {"O": {"number": 5.909, "median_distance_angstrom": 1.988}}, "O": {"Hf": {"number": 1.811, "median_distance_angstrom": 2.107}, "Nb": {"number": 0.159, "median_distance_angstrom": 1.988}, "Ta": {"number": 0.873, "median_distance_angstrom": 1.98}}, "Ta": {"O": {"number": 5.836, "median_distance_angstrom": 1.98}}}, "spectrum": {"note": "Near and below the gap it includes the defect states that so fast a quench leaves.", "photon_energy_ev": [3.6, 4.1, 4.6, 5.1, 5.6, 6.1, 6.6, 7.1, 7.6], "epsilon_2": [0.0, 0.003, 0.033, 0.342, 1.137, 2.449, 3.568, 4.503, 4.982]}, "notes_on_the_results": {"remarks": ["HSE06's highest filled and lowest empty levels at Γ, which may be a defect's, lie 4.42, 4.11, 4.92, 4.77 eV apart in the cells. It puts the six levels on each side of the gap 1.09 eV further apart, on average, than r²SCAN does.", "Tauc's line is fitted to the cells' mean r²SCAN spectrum of independent electrons, raised by that much, where α is 30,000 to 200,000 cm⁻¹. α first reaches 10,000 cm⁻¹ at 4.80 eV and 100,000 cm⁻¹ at 5.55 eV.", "The cells' own indices are 2.089, 2.165, 2.076, 2.073, and those cells' mean density is 8.452 g/cm³."]}, "run_times": ["melt and quench on the learned potential PET-MAD-S 1.6 (with VASP's single points, to correct its pressure), 6 runs (99 atoms): 6,004 to 7,838 s each on 4 vCPUs (AMD EPYC).", "r²SCAN+rVV10 relaxation in VASP, 6 runs (99 atoms): 452 to 910 s each on 16 vCPUs (AMD EPYC, Intel Xeon).", "r²SCAN response to a field in VASP, 4 runs (99 atoms): 1,247 to 2,970 s each on 16 vCPUs (AMD EPYC, Intel Xeon).", "r²SCAN+rVV10 force constants in VASP, 4 runs (99 atoms): 488 to 1,282 s each on 16 vCPUs (AMD EPYC, Intel Xeon).", "r²SCAN+rVV10 elastic constants in VASP, 6 runs (99 atoms): 674 to 1,789 s each on 16 vCPUs (AMD EPYC, Intel Xeon).", "HSE06 levels in VASP, 4 runs (99 atoms): 190 to 374 s each on 16 vCPUs (Intel Xeon).", "r²SCAN optical spectrum in VASP, 4 runs (99 atoms): 549 to 845 s each on 16 vCPUs (AMD EPYC, Intel Xeon)."]}